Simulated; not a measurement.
{"material": "amorphous Si₀.₉Y₀.₁O₁.₉₅ on 4H-SiC", "family": "amorphous insulators on GaN and silicon carbide", "design": {"channel": "4H-SiC", "host": "Si", "guest": "Y", "share": 0.1, "nitrogen": 0}, "what": "one periodic stack of amorphous Si₀.₉Y₀.₁O₁.₉₅ and 4H-SiC(0001), with two interfaces", "formula": "Y4C120H24O82Si152", "method": "Quenched from the melt with the learned potential PET-MAD, and partly relaxed in r²SCAN with the channel's inner planes held. The barriers use this stack's line-up, HSE06 edges for the channel, and dielectric-dependent PBE0 edges for the vibrating glass. The channel is two mirrored halves, whose backs are capped with hydrogen and face each other across a gap.", "check_against_measurements": {"summary": "Barriers for holes were compared with 18 photoemission values from three groups, mostly of simple oxides on GaN. A change of insulator within one group's values was 0.63 eV off, against 1.03 eV for predicting no change, but among the metal oxides alone it was hardly better than predicting no change. Barriers for electrons failed the same check (1.6 eV off, no better than no change), and oxynitrides, the interface's own dipole and the other properties are unchecked.", "properties": {"barrier for holes": {"bar": "missed, with an error in a change of 0.63 eV, where 0.5 was allowed and predicting no change gives 1.03", "least_change_taken_as_resolved": "0.65 eV"}}, "failed": {"barrier for electrons": "an error in a change of 1.63 eV, against a bar of 0.50 and 1.60 for predicting no change"}}, "known_limit": "Against 12 measured cases on GaN and SiC, ten of this method's conduction edges were within about 0.8 eV, as often high as low. MgO's was about 3 eV too low, and that of an oxide of Al and Ti 1.5 eV too high. So a change in the barrier for electrons between insulators was no better than predicting none.", "caveats": ["By our own rule, a cell is partly crystallised if its cations' strongest Bragg peak is over half a perfect crystal's. Glassy ones have 0.15 to 0.4 of it, and some lie between.", "The hybrid's gaps of these glasses can miss those of real films by about 2 eV either way. Silica's is 9.9 eV against a measured 8.9 (Afanas'ev and Stesmans, 2000), and MgO's barriers on GaN are 2.3 eV for holes and 0.1 for electrons, against a measured 1.2 and 2.8 (Supardan and colleagues, 2019)."], "against_photoemission": "This very pair wasn't compared. In the check's SiO₂ on 4H-SiC, the insulator's conduction edge over the channel's valence edge is 0.13 eV above one group's measured value, and the barrier for holes is 0.88 eV above one group's measured value. This design may miss by another amount.", "quench_ps": 13.8, "partly_crystallised": false, "strongest_bragg_peak_of_the_cations": 0.28, "barriers_ev": {"electrons": 4.081, "holes": 1.631}, "r2scan_gap_at_one_k_point_ev": 0.113, "largest_force_left_ev_angstrom": 0.111, "structure_from_learned_potential": {"lattice_angstrom": [[9.228, 5.328, 0.0], [-9.228, 5.328, 0.0], [0.0, 0.0, 46.755]], "sites_fractional": [["Si", 0.9984, 0.4996, 0.5863], ["Si", 0.1677, 0.836, 0.5786], ["Si", 0.0043, 0.0039, 0.5867], ["Si", 0.1725, 0.3433, 0.5871], ["Si", 0.338, 0.6734, 0.583], ["Si", 0.343, 0.1739, 0.5888], ["Si", 0.4984, 0.5032, 0.5869], ["Si", 0.663, 0.837, 0.5858], ["Si", 0.5048, 0.0049, 0.5832], ["Si", 0.674, 0.3371, 0.5873], ["Si", 0.8326, 0.6722, 0.5867], ["Si", 0.8367, 0.1707, 0.5856], ["C", 0.1653, 0.667, 0.5727], ["C", 0.3348, 0.0046, 0.5729], ["C", 0.1727, 0.1724, 0.5751], ["C", 0.3356, 0.5046, 0.5718], ["C", 0.5022, 0.8385, 0.5698], ["C", 0.5058, 0.3381, 0.5741], ["C", 0.6657, 0.6698, 0.5735], ["C", 0.8357, 0.0019, 0.5737], ["C", 0.6705, 0.1717, 0.5718], ["C", 0.8353, 0.5061, 0.5733], ["C", 0.0008, 0.8362, 0.5723], ["C", 0.0039, 0.3368, 0.5725], ["Si", 0.1657, 0.6657, 0.5314], ["Si", 0.3337, 0.0016, 0.5315], ["Si", 0.1681, 0.1683, 0.5332], ["Si", 0.3339, 0.5004, 0.5319], ["Si", 0.5011, 0.834, 0.5308], ["Si", 0.5012, 0.3344, 0.533], ["Si", 0.6658, 0.6666, 0.5326], ["Si", 0.8336, 0.0005, 0.5326], ["Si", 0.6678, 0.1679, 0.5319], ["Si", 0.8329, 0.5006, 0.5326], ["Si", 0.9994, 0.8335, 0.5314], ["Si", 0.0007, 0.3337, 0.5323], ["C", 0.1667, 0.5, 0.5189], ["C", 0.3333, 0.8333, 0.5189], ["C", 0.1667, 1.0, 0.5189], ["C", 0.3333, 0.3333, 0.5189], ["C", 0.5, 0.6667, 0.5189], ["C", 0.5, 0.1667, 0.5189], ["C", 0.6667, 0.5, 0.5189], ["C", 0.8333, 0.8333, 0.5189], ["C", 0.6667, 1.0, 0.5189], ["C", 0.8333, 0.3333, 0.5189], ["C", 0.0, 0.6667, 0.5189], ["C", 0.0, 0.1667, 0.5189], ["Si", 0.1667, 0.5, 0.4784], ["Si", 0.3333, 0.8333, 0.4784], ["Si", 0.1667, 1.0, 0.4784], ["Si", 0.3333, 0.3333, 0.4784], ["Si", 0.5, 0.6667, 0.4784], ["Si", 0.5, 0.1667, 0.4784], ["Si", 0.6667, 0.5, 0.4784], ["Si", 0.8333, 0.8333, 0.4784], ["Si", 0.6667, 1.0, 0.4784], ["Si", 0.8333, 0.3333, 0.4784], ["Si", 0.0, 0.6667, 0.4784], ["Si", 0.0, 0.1667, 0.4784], ["C", 0.1667, 0.6667, 0.4649], ["C", 0.3333, 0.0, 0.4649], ["C", 0.1667, 0.1667, 0.4649], ["C", 0.3333, 0.5, 0.4649], ["C", 0.5, 0.8333, 0.4649], ["C", 0.5, 0.3333, 0.4649], ["C", 0.6667, 0.6667, 0.4649], ["C", 0.8333, 0.0, 0.4649], ["C", 0.6667, 0.1667, 0.4649], ["C", 0.8333, 0.5, 0.4649], ["C", 0.0, 0.8333, 0.4649], ["C", 0.0, 0.3333, 0.4649], ["Si", 0.1667, 0.6667, 0.4246], ["Si", 0.3333, 0.0, 0.4246], ["Si", 0.1667, 0.1667, 0.4246], ["Si", 0.3333, 0.5, 0.4246], ["Si", 0.5, 0.8333, 0.4246], ["Si", 0.5, 0.3333, 0.4246], ["Si", 0.6667, 0.6667, 0.4246], ["Si", 0.8333, 0.0, 0.4246], ["Si", 0.6667, 0.1667, 0.4246], ["Si", 0.8333, 0.5, 0.4246], ["Si", 0.0, 0.8333, 0.4246], ["Si", 0.0, 0.3333, 0.4246], ["C", 1.0, 0.5, 0.4112], ["C", 0.1667, 0.8333, 0.4112], ["C", 0.0, 0.0, 0.4112], ["C", 0.1667, 0.3333, 0.4112], ["C", 0.3333, 0.6667, 0.4112], ["C", 0.3333, 0.1667, 0.4112], ["C", 0.5, 0.5, 0.4112], ["C", 0.6667, 0.8333, 0.4112], ["C", 0.5, 1.0, 0.4112], ["C", 0.6667, 0.3333, 0.4112], ["C", 0.8333, 0.6667, 0.4112], ["C", 0.8333, 0.1667, 0.4112], ["Si", 1.0, 0.5, 0.3707], ["Si", 0.1667, 0.8333, 0.3707], ["Si", 0.0, 0.0, 0.3707], ["Si", 0.1667, 0.3333, 0.3707], ["Si", 0.3333, 0.6667, 0.3707], ["Si", 0.3333, 0.1667, 0.3707], ["Si", 0.5, 0.5, 0.3707], ["Si", 0.6667, 0.8333, 0.3707], ["Si", 0.5, 1.0, 0.3707], ["Si", 0.6667, 0.3333, 0.3707], ["Si", 0.8333, 0.6667, 0.3707], ["Si", 0.8333, 0.1667, 0.3707], ["C", 0.1667, 0.6667, 0.3572], ["C", 0.3333, 0.0, 0.3572], ["C", 0.1667, 0.1667, 0.3572], ["C", 0.3333, 0.5, 0.3572], ["C", 0.5, 0.8333, 0.3572], ["C", 0.5, 0.3333, 0.3572], ["C", 0.6667, 0.6667, 0.3572], ["C", 0.8333, 0.0, 0.3572], ["C", 0.6667, 0.1667, 0.3572], ["C", 0.8333, 0.5, 0.3572], ["C", 0.0, 0.8333, 0.3572], ["C", 0.0, 0.3333, 0.3572], ["H", 0.1667, 0.6667, 0.3343], ["H", 0.3333, 0.0, 0.3343], ["H", 0.1667, 0.1667, 0.3343], ["H", 0.3333, 0.5, 0.3343], ["H", 0.5, 0.8333, 0.3343], ["H", 0.5, 0.3333, 0.3343], ["H", 0.6667, 0.6667, 0.3343], ["H", 0.8333, 0.0, 0.3343], ["H", 0.6667, 0.1667, 0.3343], ["H", 0.8333, 0.5, 0.3343], ["H", 0.0, 0.8333, 0.3343], ["H", 0.0, 0.3333, 0.3343], ["Si", 0.0016, 0.5024, 0.9995], ["Si", 0.1718, 0.8342, 0.0009], ["Si", 0.9944, 0.0009, 0.9997], ["Si", 0.1579, 0.3347, 0.9977], ["Si", 0.3342, 0.6677, 0.0009], ["Si", 0.3261, 0.159, 0.9979], ["Si", 0.4982, 0.5014, 0.9996], ["Si", 0.6637, 0.8334, 0.0012], ["Si", 0.5001, 0.0007, 0.0025], ["Si", 0.6652, 0.3313, 0.9997], ["Si", 0.8376, 0.677, 0.997], ["Si", 0.8283, 0.1658, 0.0017], ["C", 0.167, 0.6664, 0.0137], ["C", 0.3336, 0.0015, 0.0144], ["C", 0.1636, 0.169, 0.0112], ["C", 0.3291, 0.4973, 0.0129], ["C", 0.4985, 0.8335, 0.0148], ["C", 0.4957, 0.331, 0.011], ["C", 0.668, 0.6671, 0.0131], ["C", 0.83, 0.9996, 0.014], ["C", 0.6652, 0.1684, 0.0155], ["C", 0.833, 0.5047, 0.0107], ["C", 0.0028, 0.8369, 0.0126], ["C", 0.9961, 0.3338, 0.0136], ["Si", 0.1668, 0.6665, 0.054], ["Si", 0.3333, 0.0006, 0.0543], ["Si", 0.1664, 0.1675, 0.053], ["Si", 0.3321, 0.4989, 0.0535], ["Si", 0.4997, 0.8332, 0.0546], ["Si", 0.4988, 0.3325, 0.053], ["Si", 0.6674, 0.6666, 0.0536], ["Si", 0.8327, 0.9998, 0.0542], ["Si", 0.6666, 0.1672, 0.0548], ["Si", 0.8333, 0.5013, 0.0529], ["Si", 0.0001, 0.8337, 0.0535], ["Si", 0.9997, 0.3337, 0.0539], ["C", 0.1667, 0.5, 0.0672], ["C", 0.3333, 0.8333, 0.0672], ["C", 0.1667, 1.0, 0.0672], ["C", 0.3333, 0.3333, 0.0672], ["C", 0.5, 0.6667, 0.0672], ["C", 0.5, 0.1667, 0.0672], ["C", 0.6667, 0.5, 0.0672], ["C", 0.8333, 0.8333, 0.0672], ["C", 0.6667, 1.0, 0.0672], ["C", 0.8333, 0.3333, 0.0672], ["C", 0.0, 0.6667, 0.0672], ["C", 0.0, 0.1667, 0.0672], ["Si", 0.1667, 0.5, 0.1077], ["Si", 0.3333, 0.8333, 0.1077], ["Si", 0.1667, 1.0, 0.1077], ["Si", 0.3333, 0.3333, 0.1077], ["Si", 0.5, 0.6667, 0.1077], ["Si", 0.5, 0.1667, 0.1077], ["Si", 0.6667, 0.5, 0.1077], ["Si", 0.8333, 0.8333, 0.1077], ["Si", 0.6667, 1.0, 0.1077], ["Si", 0.8333, 0.3333, 0.1077], ["Si", 0.0, 0.6667, 0.1077], ["Si", 0.0, 0.1667, 0.1077], ["C", 0.1667, 0.6667, 0.1212], ["C", 0.3333, 0.0, 0.1212], ["C", 0.1667, 0.1667, 0.1212], ["C", 0.3333, 0.5, 0.1212], ["C", 0.5, 0.8333, 0.1212], ["C", 0.5, 0.3333, 0.1212], ["C", 0.6667, 0.6667, 0.1212], ["C", 0.8333, 0.0, 0.1212], ["C", 0.6667, 0.1667, 0.1212], ["C", 0.8333, 0.5, 0.1212], ["C", 0.0, 0.8333, 0.1212], ["C", 0.0, 0.3333, 0.1212], ["Si", 0.1667, 0.6667, 0.1616], ["Si", 0.3333, 0.0, 0.1616], ["Si", 0.1667, 0.1667, 0.1616], ["Si", 0.3333, 0.5, 0.1616], ["Si", 0.5, 0.8333, 0.1616], ["Si", 0.5, 0.3333, 0.1616], ["Si", 0.6667, 0.6667, 0.1616], ["Si", 0.8333, 0.0, 0.1616], ["Si", 0.6667, 0.1667, 0.1616], ["Si", 0.8333, 0.5, 0.1616], ["Si", 0.0, 0.8333, 0.1616], ["Si", 0.0, 0.3333, 0.1616], ["C", 1.0, 0.5, 0.1749], ["C", 0.1667, 0.8333, 0.1749], ["C", 0.0, 0.0, 0.1749], ["C", 0.1667, 0.3333, 0.1749], ["C", 0.3333, 0.6667, 0.1749], ["C", 0.3333, 0.1667, 0.1749], ["C", 0.5, 0.5, 0.1749], ["C", 0.6667, 0.8333, 0.1749], ["C", 0.5, 1.0, 0.1749], ["C", 0.6667, 0.3333, 0.1749], ["C", 0.8333, 0.6667, 0.1749], ["C", 0.8333, 0.1667, 0.1749], ["Si", 1.0, 0.5, 0.2154], ["Si", 0.1667, 0.8333, 0.2154], ["Si", 0.0, 0.0, 0.2154], ["Si", 0.1667, 0.3333, 0.2154], ["Si", 0.3333, 0.6667, 0.2154], ["Si", 0.3333, 0.1667, 0.2154], ["Si", 0.5, 0.5, 0.2154], ["Si", 0.6667, 0.8333, 0.2154], ["Si", 0.5, 1.0, 0.2154], ["Si", 0.6667, 0.3333, 0.2154], ["Si", 0.8333, 0.6667, 0.2154], ["Si", 0.8333, 0.1667, 0.2154], ["C", 0.1667, 0.6667, 0.2289], ["C", 0.3333, 0.0, 0.2289], ["C", 0.1667, 0.1667, 0.2289], ["C", 0.3333, 0.5, 0.2289], ["C", 0.5, 0.8333, 0.2289], ["C", 0.5, 0.3333, 0.2289], ["C", 0.6667, 0.6667, 0.2289], ["C", 0.8333, 0.0, 0.2289], ["C", 0.6667, 0.1667, 0.2289], ["C", 0.8333, 0.5, 0.2289], ["C", 0.0, 0.8333, 0.2289], ["C", 0.0, 0.3333, 0.2289], ["H", 0.1667, 0.6667, 0.2518], ["H", 0.3333, 0.0, 0.2518], ["H", 0.1667, 0.1667, 0.2518], ["H", 0.3333, 0.5, 0.2518], ["H", 0.5, 0.8333, 0.2518], ["H", 0.5, 0.3333, 0.2518], ["H", 0.6667, 0.6667, 0.2518], ["H", 0.8333, 0.0, 0.2518], ["H", 0.6667, 0.1667, 0.2518], ["H", 0.8333, 0.5, 0.2518], ["H", 0.0, 0.8333, 0.2518], ["H", 0.0, 0.3333, 0.2518], ["O", 0.8418, 0.1901, 0.6203], ["Si", 0.3945, 0.5056, 0.7557], ["O", 0.4014, 0.1124, 0.7211], ["O", 0.9841, 0.4798, 0.621], ["O", 0.2138, 0.0081, 0.7684], ["O", 0.4915, 0.4546, 0.8926], ["O", 0.8679, 0.3248, 0.6689], ["Si", 0.6589, 0.1528, 0.9543], ["O", 0.6848, 0.1915, 0.709], ["Si", 0.4869, 0.8466, 0.6311], ["O", 0.8057, 0.8422, 0.721], ["O", 0.7035, 0.3945, 0.9006], ["Si", 0.7797, 0.2958, 0.9032], ["O", 0.3516, 0.8819, 0.7484], ["O", 0.0224, 0.5112, 0.9648], ["O", 0.496, 0.1638, 0.772], ["O", 0.7883, 0.2459, 0.8708], ["Si", 0.501, 0.6733, 0.9534], ["O", 0.2306, 0.4491, 0.7447], ["Si", 0.399, 0.5956, 0.8156], ["O", 0.5321, 0.2671, 0.6765], ["O", 0.4068, 0.3638, 0.764], ["O", 0.2388, 0.9126, 0.8697], ["Si", 0.5613, 0.3599, 0.8813], ["O", 0.6456, 0.7139, 0.873], ["Si", 0.2014, 0.9724, 0.8035], ["O", 0.1982, 0.8395, 0.9665], ["O", 0.9902, 0.3742, 0.7786], ["O", 0.6315, 0.8405, 0.6202], ["O", 0.8346, 0.8588, 0.9148], ["O", 0.6156, 0.3913, 0.8485], ["Si", 0.4979, 0.6078, 0.8896], ["O", 0.9733, 0.3556, 0.7213], ["O", 0.1295, 0.3395, 0.9627], ["O", 0.0892, 0.9186, 0.9277], ["O", 0.7639, 0.8557, 0.8077], ["O", 0.5002, 0.5268, 0.9647], ["O", 0.2993, 0.6884, 0.7074], ["O", 0.8674, 0.1004, 0.6954], ["O", 0.0191, 0.1697, 0.8257], ["Y", 0.2589, 0.7435, 0.8451], ["Si", 0.2266, 0.7514, 0.7293], ["Si", 0.1371, 0.9208, 0.6857], ["O", 0.8051, 0.1584, 0.967], ["O", 0.4618, 0.7612, 0.8269], ["O", 0.3574, 0.6718, 0.9661], ["Y", 0.9941, 0.3434, 0.8247], ["O", 0.2288, 0.5145, 0.8206], ["Si", 0.3354, 0.4388, 0.6436], ["O", 0.0278, 0.8827, 0.8108], ["O", 0.6966, 0.0906, 0.8262], ["O", 0.5167, 0.0128, 0.9675], ["O", 0.7044, 0.3351, 0.6219], ["O", 0.3033, 0.1216, 0.9633], ["Si", 0.5431, 0.3351, 0.7662], ["Si", 0.6819, 0.0763, 0.8599], ["O", 0.0578, 0.007, 0.6972], ["O", 0.9258, 0.3499, 0.9211], ["Si", 0.3811, 0.1969, 0.6584], ["Si", 0.7862, 0.8649, 0.882], ["O", 0.5015, 0.994, 0.6177], ["Si", 0.361, 0.0384, 0.7531], ["O", 0.3487, 0.701, 0.6171], ["O", 0.0046, 0.9822, 0.6209], ["O", 0.0382, 0.8132, 0.6594], ["O", 0.5312, 0.6021, 0.7344], ["O", 0.9683, 0.9934, 0.9652], ["O", 0.4414, 0.8442, 0.6631], ["Si", 0.3833, 0.0235, 0.8858], ["O", 0.6446, 0.4336, 0.792], ["Y", 0.1374, 0.1275, 0.8538], ["O", 0.8307, 0.8764, 0.6645], ["Y", 0.6126, 0.9128, 0.795], ["O", 0.4761, 0.4969, 0.6216], ["O", 0.6616, 0.1496, 0.9203], ["O", 0.7941, 0.6436, 0.8272], ["O", 0.0876, 0.5247, 0.8654], ["O", 0.2821, 0.0342, 0.669], ["O", 0.9109, 0.8885, 0.8585], ["Si", 0.0727, 0.4429, 0.7497], ["O", 0.6614, 0.3013, 0.965], ["O", 0.1484, 0.312, 0.8778], ["O", 0.6443, 0.8164, 0.9663], ["O", 0.5136, 0.0042, 0.8714], ["O", 0.317, 0.305, 0.6626], ["Si", 0.8703, 0.8196, 0.8244], ["O", 0.2642, 0.8641, 0.8086], ["Si", 0.9224, 0.8401, 0.6425], ["Si", 0.8868, 0.959, 0.6958], ["O", 0.1912, 0.5115, 0.9185], ["O", 0.36, 0.9913, 0.9202], ["O", 0.5109, 0.685, 0.9199], ["O", 0.194, 0.3717, 0.6217], ["O", 0.3571, 0.5649, 0.665], ["Si", 0.8509, 0.2426, 0.7002], ["O", 0.6208, 0.8834, 0.75], ["O", 0.1535, 0.8238, 0.7097], ["O", 0.496, 0.5234, 0.8254], ["O", 0.7508, 0.9924, 0.8773], ["O", 0.8358, 0.6995, 0.6211], ["Si", 0.068, 0.4249, 0.9421], ["O", 0.3541, 0.5933, 0.8748], ["O", 0.8562, 0.7135, 0.9617], ["O", 0.4272, 0.194, 0.8828], ["O", 0.2744, 0.1187, 0.8218], ["O", 0.5767, 0.7762, 0.6957], ["O", 0.3764, 0.1796, 0.6227], ["Si", 0.6364, 0.5018, 0.8229], ["Si", 0.4164, 0.7115, 0.6842], ["Si", 0.9307, 0.8646, 0.9421], ["O", 0.109, 0.6127, 0.7465], ["Si", 0.2432, 0.9716, 0.9439], ["O", 0.6152, 0.3679, 0.7337], ["Si", 0.1818, 0.4722, 0.8839], ["Si", 0.8478, 0.3327, 0.6356], ["O", 0.4325, 0.6222, 0.7813], ["Si", 0.5615, 0.2381, 0.7101], ["Si", 0.6331, 0.7771, 0.7283]]}, "structure_after_r2scan": {"lattice_angstrom": [[9.228, 5.328, 0.0], [-9.228, 5.328, 0.0], [0.0, 0.0, 46.755]], "sites_fractional": [["Si", 0.9968, 0.4958, 0.5869], ["Si", 0.1667, 0.8334, 0.5795], ["Si", 0.0023, 0.9994, 0.5872], ["Si", 0.1708, 0.339, 0.5872], ["Si", 0.3362, 0.6702, 0.5836], ["Si", 0.3415, 0.17, 0.5888], ["Si", 0.497, 0.4996, 0.5871], ["Si", 0.6617, 0.8335, 0.5861], ["Si", 0.5034, 0.0015, 0.584], ["Si", 0.6724, 0.3336, 0.5877], ["Si", 0.831, 0.6678, 0.5864], ["Si", 0.8353, 0.1672, 0.5858], ["C", 0.1637, 0.6637, 0.5729], ["C", 0.3345, 0.0022, 0.5728], ["C", 0.1707, 0.1684, 0.5752], ["C", 0.3342, 0.5019, 0.5719], ["C", 0.5008, 0.8355, 0.5701], ["C", 0.5045, 0.3352, 0.5742], ["C", 0.6643, 0.6667, 0.5736], ["C", 0.8345, 0.999, 0.5739], ["C", 0.6687, 0.1682, 0.5721], ["C", 0.8341, 0.5025, 0.5733], ["C", 0.9993, 0.833, 0.5721], ["C", 0.0028, 0.3338, 0.5726], ["Si", 0.1653, 0.6652, 0.5316], ["Si", 0.3335, 0.001, 0.5317], ["Si", 0.1676, 0.1675, 0.5334], ["Si", 0.3338, 0.5001, 0.5321], ["Si", 0.501, 0.8337, 0.5311], ["Si", 0.5011, 0.3339, 0.5332], ["Si", 0.6654, 0.666, 0.5328], ["Si", 0.8334, 0.0, 0.5328], ["Si", 0.6673, 0.1672, 0.5322], ["Si", 0.8327, 0.4999, 0.5328], ["Si", 0.9995, 0.8331, 0.5315], ["Si", 0.0006, 0.3333, 0.5325], ["C", 0.1667, 0.5, 0.5189], ["C", 0.3333, 0.8333, 0.5189], ["C", 0.1667, 1.0, 0.5189], ["C", 0.3333, 0.3333, 0.5189], ["C", 0.5, 0.6667, 0.5189], ["C", 0.5, 0.1667, 0.5189], ["C", 0.6667, 0.5, 0.5189], ["C", 0.8333, 0.8333, 0.5189], ["C", 0.6667, 1.0, 0.5189], ["C", 0.8333, 0.3333, 0.5189], ["C", 0.0, 0.6667, 0.5189], ["C", 0.0, 0.1667, 0.5189], ["Si", 0.1667, 0.5, 0.4784], ["Si", 0.3333, 0.8333, 0.4784], ["Si", 0.1667, 1.0, 0.4784], ["Si", 0.3333, 0.3333, 0.4784], ["Si", 0.5, 0.6667, 0.4784], ["Si", 0.5, 0.1667, 0.4784], ["Si", 0.6667, 0.5, 0.4784], ["Si", 0.8333, 0.8333, 0.4784], ["Si", 0.6667, 1.0, 0.4784], ["Si", 0.8333, 0.3333, 0.4784], ["Si", 0.0, 0.6667, 0.4784], ["Si", 0.0, 0.1667, 0.4784], ["C", 0.1667, 0.6667, 0.4649], ["C", 0.3333, 0.0, 0.4649], ["C", 0.1667, 0.1667, 0.4649], ["C", 0.3333, 0.5, 0.4649], ["C", 0.5, 0.8333, 0.4649], ["C", 0.5, 0.3333, 0.4649], ["C", 0.6667, 0.6667, 0.4649], ["C", 0.8333, 0.0, 0.4649], ["C", 0.6667, 0.1667, 0.4649], ["C", 0.8333, 0.5, 0.4649], ["C", 0.0, 0.8333, 0.4649], ["C", 0.0, 0.3333, 0.4649], ["Si", 0.1667, 0.6667, 0.4246], ["Si", 0.3333, 0.0, 0.4246], ["Si", 0.1667, 0.1667, 0.4246], ["Si", 0.3333, 0.5, 0.4246], ["Si", 0.5, 0.8333, 0.4246], ["Si", 0.5, 0.3333, 0.4246], ["Si", 0.6667, 0.6667, 0.4246], ["Si", 0.8333, 0.0, 0.4246], ["Si", 0.6667, 0.1667, 0.4246], ["Si", 0.8333, 0.5, 0.4246], ["Si", 0.0, 0.8333, 0.4246], ["Si", 0.0, 0.3333, 0.4246], ["C", 1.0, 0.5, 0.4112], ["C", 0.1667, 0.8333, 0.4112], ["C", 0.0, 0.0, 0.4112], ["C", 0.1667, 0.3333, 0.4112], ["C", 0.3333, 0.6667, 0.4112], ["C", 0.3333, 0.1667, 0.4112], ["C", 0.5, 0.5, 0.4112], ["C", 0.6667, 0.8333, 0.4112], ["C", 0.5, 1.0, 0.4112], ["C", 0.6667, 0.3333, 0.4112], ["C", 0.8333, 0.6667, 0.4112], ["C", 0.8333, 0.1667, 0.4112], ["Si", 1.0, 0.5, 0.3707], ["Si", 0.1667, 0.8333, 0.3707], ["Si", 0.0, 0.0, 0.3707], ["Si", 0.1667, 0.3333, 0.3707], ["Si", 0.3333, 0.6667, 0.3707], ["Si", 0.3333, 0.1667, 0.3707], ["Si", 0.5, 0.5, 0.3707], ["Si", 0.6667, 0.8333, 0.3707], ["Si", 0.5, 1.0, 0.3707], ["Si", 0.6667, 0.3333, 0.3707], ["Si", 0.8333, 0.6667, 0.3707], ["Si", 0.8333, 0.1667, 0.3707], ["C", 0.1667, 0.6667, 0.3572], ["C", 0.3333, 0.0, 0.3572], ["C", 0.1667, 0.1667, 0.3572], ["C", 0.3333, 0.5, 0.3572], ["C", 0.5, 0.8333, 0.3572], ["C", 0.5, 0.3333, 0.3572], ["C", 0.6667, 0.6667, 0.3572], ["C", 0.8333, 0.0, 0.3572], ["C", 0.6667, 0.1667, 0.3572], ["C", 0.8333, 0.5, 0.3572], ["C", 0.0, 0.8333, 0.3572], ["C", 0.0, 0.3333, 0.3572], ["H", 0.1667, 0.6667, 0.3343], ["H", 0.3333, 0.0, 0.3343], ["H", 0.1667, 0.1667, 0.3343], ["H", 0.3333, 0.5, 0.3343], ["H", 0.5, 0.8333, 0.3343], ["H", 0.5, 0.3333, 0.3343], ["H", 0.6667, 0.6667, 0.3343], ["H", 0.8333, 0.0, 0.3343], ["H", 0.6667, 0.1667, 0.3343], ["H", 0.8333, 0.5, 0.3343], ["H", 0.0, 0.8333, 0.3343], ["H", 0.0, 0.3333, 0.3343], ["Si", 0.0023, 0.5, 0.9994], ["Si", 0.1717, 0.8324, 0.0012], ["Si", 0.994, 0.9981, 0.9997], ["Si", 0.1584, 0.3321, 0.9983], ["Si", 0.3344, 0.666, 0.0009], ["Si", 0.3266, 0.1566, 0.998], ["Si", 0.4982, 0.4993, 0.0], ["Si", 0.6633, 0.831, 0.0011], ["Si", 0.5003, 0.9989, 0.0027], ["Si", 0.6652, 0.3292, 0.9996], ["Si", 0.838, 0.6742, 0.9974], ["Si", 0.8288, 0.1642, 0.0021], ["C", 0.1669, 0.6645, 0.0137], ["C", 0.3338, 0.9997, 0.0146], ["C", 0.1638, 0.1664, 0.0112], ["C", 0.3291, 0.4957, 0.0132], ["C", 0.4986, 0.8319, 0.0148], ["C", 0.4959, 0.3292, 0.011], ["C", 0.6684, 0.6655, 0.0133], ["C", 0.8301, 0.9978, 0.014], ["C", 0.6654, 0.167, 0.0157], ["C", 0.8334, 0.5023, 0.0107], ["C", 0.0029, 0.835, 0.013], ["C", 0.9964, 0.3321, 0.0139], ["Si", 0.1668, 0.6661, 0.0539], ["Si", 0.3334, 0.0004, 0.0542], ["Si", 0.1664, 0.167, 0.0528], ["Si", 0.3319, 0.4986, 0.0535], ["Si", 0.4997, 0.8329, 0.0544], ["Si", 0.4987, 0.3321, 0.0529], ["Si", 0.6676, 0.6664, 0.0535], ["Si", 0.8325, 0.9993, 0.0541], ["Si", 0.6665, 0.167, 0.0548], ["Si", 0.8333, 0.5008, 0.0527], ["Si", 0.0002, 0.8335, 0.0534], ["Si", 0.9996, 0.3334, 0.0538], ["C", 0.1667, 0.5, 0.0672], ["C", 0.3333, 0.8333, 0.0672], ["C", 0.1667, 1.0, 0.0672], ["C", 0.3333, 0.3333, 0.0672], ["C", 0.5, 0.6667, 0.0672], ["C", 0.5, 0.1667, 0.0672], ["C", 0.6667, 0.5, 0.0672], ["C", 0.8333, 0.8333, 0.0672], ["C", 0.6667, 1.0, 0.0672], ["C", 0.8333, 0.3333, 0.0672], ["C", 0.0, 0.6667, 0.0672], ["C", 0.0, 0.1667, 0.0672], ["Si", 0.1667, 0.5, 0.1077], ["Si", 0.3333, 0.8333, 0.1077], ["Si", 0.1667, 1.0, 0.1077], ["Si", 0.3333, 0.3333, 0.1077], ["Si", 0.5, 0.6667, 0.1077], ["Si", 0.5, 0.1667, 0.1077], ["Si", 0.6667, 0.5, 0.1077], ["Si", 0.8333, 0.8333, 0.1077], ["Si", 0.6667, 1.0, 0.1077], ["Si", 0.8333, 0.3333, 0.1077], ["Si", 0.0, 0.6667, 0.1077], ["Si", 0.0, 0.1667, 0.1077], ["C", 0.1667, 0.6667, 0.1212], ["C", 0.3333, 0.0, 0.1212], ["C", 0.1667, 0.1667, 0.1212], ["C", 0.3333, 0.5, 0.1212], ["C", 0.5, 0.8333, 0.1212], ["C", 0.5, 0.3333, 0.1212], ["C", 0.6667, 0.6667, 0.1212], ["C", 0.8333, 0.0, 0.1212], ["C", 0.6667, 0.1667, 0.1212], ["C", 0.8333, 0.5, 0.1212], ["C", 0.0, 0.8333, 0.1212], ["C", 0.0, 0.3333, 0.1212], ["Si", 0.1667, 0.6667, 0.1616], ["Si", 0.3333, 0.0, 0.1616], ["Si", 0.1667, 0.1667, 0.1616], ["Si", 0.3333, 0.5, 0.1616], ["Si", 0.5, 0.8333, 0.1616], ["Si", 0.5, 0.3333, 0.1616], ["Si", 0.6667, 0.6667, 0.1616], ["Si", 0.8333, 0.0, 0.1616], ["Si", 0.6667, 0.1667, 0.1616], ["Si", 0.8333, 0.5, 0.1616], ["Si", 0.0, 0.8333, 0.1616], ["Si", 0.0, 0.3333, 0.1616], ["C", 1.0, 0.5, 0.1749], ["C", 0.1667, 0.8333, 0.1749], ["C", 0.0, 0.0, 0.1749], ["C", 0.1667, 0.3333, 0.1749], ["C", 0.3333, 0.6667, 0.1749], ["C", 0.3333, 0.1667, 0.1749], ["C", 0.5, 0.5, 0.1749], ["C", 0.6667, 0.8333, 0.1749], ["C", 0.5, 1.0, 0.1749], ["C", 0.6667, 0.3333, 0.1749], ["C", 0.8333, 0.6667, 0.1749], ["C", 0.8333, 0.1667, 0.1749], ["Si", 1.0, 0.5, 0.2154], ["Si", 0.1667, 0.8333, 0.2154], ["Si", 0.0, 0.0, 0.2154], ["Si", 0.1667, 0.3333, 0.2154], ["Si", 0.3333, 0.6667, 0.2154], ["Si", 0.3333, 0.1667, 0.2154], ["Si", 0.5, 0.5, 0.2154], ["Si", 0.6667, 0.8333, 0.2154], ["Si", 0.5, 1.0, 0.2154], ["Si", 0.6667, 0.3333, 0.2154], ["Si", 0.8333, 0.6667, 0.2154], ["Si", 0.8333, 0.1667, 0.2154], ["C", 0.1667, 0.6667, 0.2289], ["C", 0.3333, 0.0, 0.2289], ["C", 0.1667, 0.1667, 0.2289], ["C", 0.3333, 0.5, 0.2289], ["C", 0.5, 0.8333, 0.2289], ["C", 0.5, 0.3333, 0.2289], ["C", 0.6667, 0.6667, 0.2289], ["C", 0.8333, 0.0, 0.2289], ["C", 0.6667, 0.1667, 0.2289], ["C", 0.8333, 0.5, 0.2289], ["C", 0.0, 0.8333, 0.2289], ["C", 0.0, 0.3333, 0.2289], ["H", 0.1667, 0.6667, 0.2518], ["H", 0.3333, 0.0, 0.2518], ["H", 0.1667, 0.1667, 0.2518], ["H", 0.3333, 0.5, 0.2518], ["H", 0.5, 0.8333, 0.2518], ["H", 0.5, 0.3333, 0.2518], ["H", 0.6667, 0.6667, 0.2518], ["H", 0.8333, 0.0, 0.2518], ["H", 0.6667, 0.1667, 0.2518], ["H", 0.8333, 0.5, 0.2518], ["H", 0.0, 0.8333, 0.2518], ["H", 0.0, 0.3333, 0.2518], ["O", 0.8397, 0.1841, 0.6204], ["Si", 0.3885, 0.4799, 0.755], ["O", 0.3958, 0.0897, 0.721], ["O", 0.981, 0.4732, 0.6216], ["O", 0.2098, 0.9886, 0.7686], ["O", 0.4923, 0.4385, 0.8929], ["O", 0.8614, 0.31, 0.6692], ["Si", 0.6599, 0.1497, 0.9544], ["O", 0.6768, 0.167, 0.7086], ["Si", 0.486, 0.8404, 0.6317], ["O", 0.8005, 0.8204, 0.7209], ["O", 0.7063, 0.3835, 0.8999], ["Si", 0.7818, 0.2843, 0.9028], ["O", 0.3427, 0.8588, 0.7487], ["O", 0.0252, 0.5054, 0.9647], ["O", 0.4916, 0.1413, 0.7718], ["O", 0.7903, 0.2293, 0.871], ["Si", 0.5002, 0.6672, 0.9532], ["O", 0.2256, 0.4258, 0.7436], ["Si", 0.3965, 0.5731, 0.8151], ["O", 0.5266, 0.2492, 0.6766], ["O", 0.3996, 0.3376, 0.7636], ["O", 0.2417, 0.8955, 0.8701], ["Si", 0.562, 0.3443, 0.881], ["O", 0.6449, 0.6974, 0.873], ["Si", 0.198, 0.9512, 0.8036], ["O", 0.1984, 0.8361, 0.9669], ["O", 0.9916, 0.3521, 0.7785], ["O", 0.6297, 0.8339, 0.6205], ["O", 0.8339, 0.8433, 0.9148], ["O", 0.6124, 0.37, 0.848], ["Si", 0.4976, 0.5913, 0.8896], ["O", 0.9647, 0.3329, 0.7214], ["O", 0.129, 0.3327, 0.9634], ["O", 0.0922, 0.9165, 0.9279], ["O", 0.7611, 0.8351, 0.8081], ["O", 0.4992, 0.5221, 0.9653], ["O", 0.2952, 0.6704, 0.7074], ["O", 0.8608, 0.0802, 0.6954], ["O", 0.0123, 0.1409, 0.8269], ["Y", 0.2584, 0.7253, 0.8454], ["Si", 0.2195, 0.7303, 0.7291], ["Si", 0.1325, 0.9037, 0.6856], ["O", 0.8058, 0.1565, 0.9674], ["O", 0.458, 0.7388, 0.8262], ["O", 0.3578, 0.6676, 0.9661], ["Y", 0.9966, 0.3205, 0.8245], ["O", 0.2279, 0.4874, 0.8215], ["Si", 0.3326, 0.4276, 0.6435], ["O", 0.025, 0.8591, 0.811], ["O", 0.6961, 0.0704, 0.8265], ["O", 0.5182, 0.0109, 0.9679], ["O", 0.7022, 0.3295, 0.6223], ["O", 0.3057, 0.117, 0.9633], ["Si", 0.5378, 0.3122, 0.7659], ["Si", 0.6841, 0.0597, 0.8602], ["O", 0.0517, 0.9873, 0.6976], ["O", 0.9259, 0.3401, 0.9215], ["Si", 0.377, 0.1837, 0.6582], ["Si", 0.7863, 0.8474, 0.8818], ["O", 0.4999, 0.9879, 0.6186], ["Si", 0.3555, 0.0166, 0.7531], ["O", 0.3462, 0.6972, 0.6177], ["O", 0.0015, 0.973, 0.6214], ["O", 0.0352, 0.799, 0.6588], ["O", 0.5278, 0.5769, 0.7343], ["O", 0.966, 0.9857, 0.9652], ["O", 0.4441, 0.8354, 0.6641], ["Si", 0.386, 0.0078, 0.8861], ["O", 0.6394, 0.4119, 0.7916], ["Y", 0.1363, 0.1057, 0.8546], ["O", 0.8253, 0.8582, 0.6646], ["Y", 0.6118, 0.894, 0.7952], ["O", 0.474, 0.4897, 0.6217], ["O", 0.6624, 0.1413, 0.9205], ["O", 0.7903, 0.6225, 0.8273], ["O", 0.0874, 0.5083, 0.8656], ["O", 0.2757, 0.0211, 0.6687], ["O", 0.9098, 0.867, 0.8586], ["Si", 0.0692, 0.4206, 0.7492], ["O", 0.6616, 0.2976, 0.9651], ["O", 0.1469, 0.2935, 0.8778], ["O", 0.6423, 0.8108, 0.9663], ["O", 0.517, 0.9878, 0.8723], ["O", 0.3166, 0.295, 0.6625], ["Si", 0.8677, 0.7982, 0.8244], ["O", 0.2632, 0.8455, 0.809], ["Si", 0.9199, 0.8281, 0.6423], ["Si", 0.8804, 0.9389, 0.696], ["O", 0.1915, 0.4954, 0.9183], ["O", 0.3607, 0.9786, 0.9207], ["O", 0.5103, 0.6715, 0.9196], ["O", 0.191, 0.3623, 0.6218], ["O", 0.3496, 0.5522, 0.6645], ["Si", 0.8439, 0.2221, 0.6999], ["O", 0.6131, 0.8561, 0.7501], ["O", 0.1486, 0.8048, 0.7092], ["O", 0.4949, 0.504, 0.8258], ["O", 0.7539, 0.9772, 0.8778], ["O", 0.8327, 0.6893, 0.6209], ["Si", 0.0683, 0.416, 0.9422], ["O", 0.3537, 0.5756, 0.8748], ["O", 0.8595, 0.7084, 0.9622], ["O", 0.4296, 0.178, 0.8832], ["O", 0.2702, 0.0971, 0.8221], ["O", 0.5708, 0.7519, 0.6957], ["O", 0.3745, 0.1705, 0.6226], ["Si", 0.6335, 0.4809, 0.8225], ["Si", 0.4128, 0.6969, 0.6841], ["Si", 0.9326, 0.8576, 0.9422], ["O", 0.1032, 0.59, 0.7462], ["Si", 0.2458, 0.9671, 0.944], ["O", 0.6109, 0.345, 0.7336], ["Si", 0.1813, 0.4546, 0.8837], ["Si", 0.8445, 0.3251, 0.6359], ["O", 0.4244, 0.5934, 0.7809], ["Si", 0.5551, 0.2157, 0.7099], ["Si", 0.6272, 0.7519, 0.7283]]}, "definitions": "The barrier for holes is the channel's valence edge less the insulator's, and that for electrons is the insulator's conduction edge less the channel's. By our own rule, the glass's valence edge passes over one filled level for every 20 anions, which in oxides usually puts it 0.2 to 0.7 eV under the highest, and with nitrogen can put it further. Its conduction edge passes over up to as many empty levels that are spread over fewer than ten atoms.", "run_times": ["r²SCAN and HSE06 on the channel's crystal (8 atoms): 8 s on 16 vCPUs (Intel Xeon).", "melt, quench and vibrations of the glass with PET-MAD, 6 runs (115 atoms): 2,351 to 2,452 s each on 4 vCPUs (AMD EPYC).", "r²SCAN relaxation of the glass in the DFT code, 6 runs (115 atoms): 103 to 440 s each on 16 vCPUs (AMD EPYC).", "levels of the glass in the DFT code, once with HSE06 and twice with dielectric-dependent PBE0, 6 runs (115 atoms): 226 to 365 s each on 16 vCPUs (AMD EPYC).", "melt and quench of the insulator on the channel with PET-MAD, 10 runs (286 atoms): 726 to 3,423 s each on 16 vCPUs (AMD EPYC, Intel Xeon).", "r²SCAN relaxation of the stack in the DFT code, 10 runs (382 atoms): 170 to 627 s each on 16 vCPUs (AMD EPYC, Intel Xeon)."]}